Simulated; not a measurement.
{"material": "amorphous Al₀.₇Si₀.₃O₁.₆₅ on 4H-SiC", "family": "amorphous insulators on GaN and silicon carbide", "design": {"channel": "4H-SiC", "host": "Al", "guest": "Si", "share": 0.3, "nitrogen": 0}, "what": "one periodic stack of amorphous Al₀.₇Si₀.₃O₁.₆₅ and 4H-SiC(0001), with two interfaces", "formula": "Al30C120H24O83Si133", "method": "Quenched from the melt with the learned potential PET-MAD, and partly relaxed in r²SCAN with the channel's inner planes held. The barriers use this stack's line-up, HSE06 edges for the channel, and dielectric-dependent PBE0 edges for the vibrating glass. The channel is two mirrored halves, whose backs are capped with hydrogen and face each other across a gap.", "check_against_measurements": {"summary": "Barriers for holes were compared with 18 photoemission values from three groups, mostly of simple oxides on GaN. A change of insulator within one group's values was 0.63 eV off, against 1.03 eV for predicting no change, but among the metal oxides alone it was hardly better than predicting no change. Barriers for electrons failed the same check (1.6 eV off, no better than no change), and oxynitrides, the interface's own dipole and the other properties are unchecked.", "properties": {"barrier for holes": {"bar": "missed, with an error in a change of 0.63 eV, where 0.5 was allowed and predicting no change gives 1.03", "least_change_taken_as_resolved": "0.65 eV"}}, "failed": {"barrier for electrons": "an error in a change of 1.63 eV, against a bar of 0.50 and 1.60 for predicting no change"}}, "caveats": ["The hybrid's gaps of these glasses can miss those of real films by about 2 eV either way. Silica's is 9.9 eV against a measured 8.9 (Afanas'ev and Stesmans, 2000), and MgO's barriers on GaN are 2.3 eV for holes and 0.1 for electrons, against a measured 1.2 and 2.8 (Supardan and colleagues, 2019)."], "caution": "Some of these results are doubtful; see the notes after them.", "against_photoemission": "This very pair wasn't compared. In the check's Al₂O₃ on 4H-SiC, the insulator's conduction edge over the channel's valence edge is 0.82 eV below one group's measured value, and the barrier for holes is 0.71 eV above one group's measured value. This design may miss by another amount.", "quench_ps": 13.8, "barriers_ev": {"electrons": 1.536, "holes": 3.19}, "r2scan_gap_at_one_k_point_ev": 2.87, "largest_force_left_ev_angstrom": 0.109, "structure_from_learned_potential": {"lattice_angstrom": [[9.228, 5.328, 0.0], [-9.228, 5.328, 0.0], [0.0, 0.0, 46.46]], "sites_fractional": [["Si", 0.0087, 0.5088, 0.5914], ["Si", 0.1718, 0.8363, 0.5882], ["Si", 0.0086, 0.0051, 0.588], ["Si", 0.1716, 0.3363, 0.5885], ["Si", 0.3361, 0.6739, 0.5888], ["Si", 0.3387, 0.1713, 0.5889], ["Si", 0.5088, 0.5075, 0.5918], ["Si", 0.6666, 0.8345, 0.5897], ["Si", 0.505, 0.0016, 0.5876], ["Si", 0.6663, 0.331, 0.5919], ["Si", 0.8351, 0.6763, 0.5898], ["Si", 0.8398, 0.1731, 0.5918], ["C", 0.1696, 0.6707, 0.5749], ["C", 0.3378, 0.0042, 0.576], ["C", 0.1717, 0.1702, 0.5747], ["C", 0.3383, 0.5047, 0.5775], ["C", 0.5037, 0.8359, 0.5747], ["C", 0.5042, 0.3379, 0.5771], ["C", 0.6694, 0.6711, 0.5755], ["C", 0.8384, 0.0045, 0.5782], ["C", 0.6735, 0.1697, 0.5763], ["C", 0.8352, 0.5037, 0.5791], ["C", 0.005, 0.8377, 0.5755], ["C", 0.0035, 0.3376, 0.5774], ["Si", 0.1667, 0.667, 0.5351], ["Si", 0.334, 0.0007, 0.5353], ["Si", 0.1675, 0.1671, 0.5348], ["Si", 0.3346, 0.5009, 0.5361], ["Si", 0.5005, 0.8333, 0.535], ["Si", 0.5011, 0.3345, 0.5362], ["Si", 0.6666, 0.6669, 0.5355], ["Si", 0.8338, 0.001, 0.5361], ["Si", 0.6686, 0.1676, 0.5358], ["Si", 0.8333, 0.5004, 0.5369], ["Si", 0.0005, 0.8337, 0.5351], ["Si", 0.9999, 0.3339, 0.5361], ["C", 0.1667, 0.5, 0.5222], ["C", 0.3333, 0.8333, 0.5222], ["C", 0.1667, 1.0, 0.5222], ["C", 0.3333, 0.3333, 0.5222], ["C", 0.5, 0.6667, 0.5222], ["C", 0.5, 0.1667, 0.5222], ["C", 0.6667, 0.5, 0.5222], ["C", 0.8333, 0.8333, 0.5222], ["C", 0.6667, 1.0, 0.5222], ["C", 0.8333, 0.3333, 0.5222], ["C", 0.0, 0.6667, 0.5222], ["C", 0.0, 0.1667, 0.5222], ["Si", 0.1667, 0.5, 0.4815], ["Si", 0.3333, 0.8333, 0.4815], ["Si", 0.1667, 1.0, 0.4815], ["Si", 0.3333, 0.3333, 0.4815], ["Si", 0.5, 0.6667, 0.4815], ["Si", 0.5, 0.1667, 0.4815], ["Si", 0.6667, 0.5, 0.4815], ["Si", 0.8333, 0.8333, 0.4815], ["Si", 0.6667, 1.0, 0.4815], ["Si", 0.8333, 0.3333, 0.4815], ["Si", 0.0, 0.6667, 0.4815], ["Si", 0.0, 0.1667, 0.4815], ["C", 0.1667, 0.6667, 0.4679], ["C", 0.3333, 0.0, 0.4679], ["C", 0.1667, 0.1667, 0.4679], ["C", 0.3333, 0.5, 0.4679], ["C", 0.5, 0.8333, 0.4679], ["C", 0.5, 0.3333, 0.4679], ["C", 0.6667, 0.6667, 0.4679], ["C", 0.8333, 0.0, 0.4679], ["C", 0.6667, 0.1667, 0.4679], ["C", 0.8333, 0.5, 0.4679], ["C", 0.0, 0.8333, 0.4679], ["C", 0.0, 0.3333, 0.4679], ["Si", 0.1667, 0.6667, 0.4272], ["Si", 0.3333, 0.0, 0.4272], ["Si", 0.1667, 0.1667, 0.4272], ["Si", 0.3333, 0.5, 0.4272], ["Si", 0.5, 0.8333, 0.4272], ["Si", 0.5, 0.3333, 0.4272], ["Si", 0.6667, 0.6667, 0.4272], ["Si", 0.8333, 0.0, 0.4272], ["Si", 0.6667, 0.1667, 0.4272], ["Si", 0.8333, 0.5, 0.4272], ["Si", 0.0, 0.8333, 0.4272], ["Si", 0.0, 0.3333, 0.4272], ["C", 1.0, 0.5, 0.4138], ["C", 0.1667, 0.8333, 0.4138], ["C", 0.0, 0.0, 0.4138], ["C", 0.1667, 0.3333, 0.4138], ["C", 0.3333, 0.6667, 0.4138], ["C", 0.3333, 0.1667, 0.4138], ["C", 0.5, 0.5, 0.4138], ["C", 0.6667, 0.8333, 0.4138], ["C", 0.5, 1.0, 0.4138], ["C", 0.6667, 0.3333, 0.4138], ["C", 0.8333, 0.6667, 0.4138], ["C", 0.8333, 0.1667, 0.4138], ["Si", 1.0, 0.5, 0.3731], ["Si", 0.1667, 0.8333, 0.3731], ["Si", 0.0, 0.0, 0.3731], ["Si", 0.1667, 0.3333, 0.3731], ["Si", 0.3333, 0.6667, 0.3731], ["Si", 0.3333, 0.1667, 0.3731], ["Si", 0.5, 0.5, 0.3731], ["Si", 0.6667, 0.8333, 0.3731], ["Si", 0.5, 1.0, 0.3731], ["Si", 0.6667, 0.3333, 0.3731], ["Si", 0.8333, 0.6667, 0.3731], ["Si", 0.8333, 0.1667, 0.3731], ["C", 0.1667, 0.6667, 0.3595], ["C", 0.3333, 0.0, 0.3595], ["C", 0.1667, 0.1667, 0.3595], ["C", 0.3333, 0.5, 0.3595], ["C", 0.5, 0.8333, 0.3595], ["C", 0.5, 0.3333, 0.3595], ["C", 0.6667, 0.6667, 0.3595], ["C", 0.8333, 0.0, 0.3595], ["C", 0.6667, 0.1667, 0.3595], ["C", 0.8333, 0.5, 0.3595], ["C", 0.0, 0.8333, 0.3595], ["C", 0.0, 0.3333, 0.3595], ["H", 0.1667, 0.6667, 0.3365], ["H", 0.3333, 0.0, 0.3365], ["H", 0.1667, 0.1667, 0.3365], ["H", 0.3333, 0.5, 0.3365], ["H", 0.5, 0.8333, 0.3365], ["H", 0.5, 0.3333, 0.3365], ["H", 0.6667, 0.6667, 0.3365], ["H", 0.8333, 0.0, 0.3365], ["H", 0.6667, 0.1667, 0.3365], ["H", 0.8333, 0.5, 0.3365], ["H", 0.0, 0.8333, 0.3365], ["H", 0.0, 0.3333, 0.3365], ["Si", 0.9961, 0.4984, 0.0004], ["Si", 0.1574, 0.8319, 0.9984], ["Si", 0.9919, 0.0071, 0.9986], ["Si", 0.165, 0.3382, 0.0016], ["Si", 0.3316, 0.6718, 0.9999], ["Si", 0.329, 0.1718, 0.9977], ["Si", 0.4955, 0.5016, 0.9991], ["Si", 0.6634, 0.8382, 0.9998], ["Si", 0.4939, 0.0023, 0.0008], ["Si", 0.6642, 0.3349, 0.0015], ["Si", 0.8277, 0.6593, 0.9971], ["Si", 0.8256, 0.1667, 0.0036], ["C", 0.1636, 0.6685, 0.0129], ["C", 0.3257, 0.0016, 0.012], ["C", 0.1631, 0.1684, 0.013], ["C", 0.3322, 0.5047, 0.0135], ["C", 0.4963, 0.8364, 0.0138], ["C", 0.4961, 0.3358, 0.0128], ["C", 0.6636, 0.6675, 0.0115], ["C", 0.8281, 0.0009, 0.0148], ["C", 0.6597, 0.1667, 0.015], ["C", 0.831, 0.5002, 0.0144], ["C", 0.9917, 0.8349, 0.0109], ["C", 0.9964, 0.333, 0.0148], ["Si", 0.1663, 0.6674, 0.0538], ["Si", 0.3314, 0.0003, 0.0535], ["Si", 0.166, 0.1663, 0.0538], ["Si", 0.3336, 0.5011, 0.0543], ["Si", 0.4994, 0.8338, 0.0543], ["Si", 0.4991, 0.334, 0.0539], ["Si", 0.6665, 0.6665, 0.0532], ["Si", 0.8328, 0.9996, 0.0548], ["Si", 0.6654, 0.1665, 0.0551], ["Si", 0.8331, 0.5005, 0.0543], ["Si", 0.9982, 0.8335, 0.0529], ["Si", 0.9996, 0.3334, 0.0549], ["C", 0.1667, 0.5, 0.0676], ["C", 0.3333, 0.8333, 0.0676], ["C", 0.1667, 1.0, 0.0676], ["C", 0.3333, 0.3333, 0.0676], ["C", 0.5, 0.6667, 0.0676], ["C", 0.5, 0.1667, 0.0676], ["C", 0.6667, 0.5, 0.0676], ["C", 0.8333, 0.8333, 0.0676], ["C", 0.6667, 1.0, 0.0676], ["C", 0.8333, 0.3333, 0.0676], ["C", 0.0, 0.6667, 0.0676], ["C", 0.0, 0.1667, 0.0676], ["Si", 0.1667, 0.5, 0.1084], ["Si", 0.3333, 0.8333, 0.1084], ["Si", 0.1667, 1.0, 0.1084], ["Si", 0.3333, 0.3333, 0.1084], ["Si", 0.5, 0.6667, 0.1084], ["Si", 0.5, 0.1667, 0.1084], ["Si", 0.6667, 0.5, 0.1084], ["Si", 0.8333, 0.8333, 0.1084], ["Si", 0.6667, 1.0, 0.1084], ["Si", 0.8333, 0.3333, 0.1084], ["Si", 0.0, 0.6667, 0.1084], ["Si", 0.0, 0.1667, 0.1084], ["C", 0.1667, 0.6667, 0.122], ["C", 0.3333, 0.0, 0.122], ["C", 0.1667, 0.1667, 0.122], ["C", 0.3333, 0.5, 0.122], ["C", 0.5, 0.8333, 0.122], ["C", 0.5, 0.3333, 0.122], ["C", 0.6667, 0.6667, 0.122], ["C", 0.8333, 0.0, 0.122], ["C", 0.6667, 0.1667, 0.122], ["C", 0.8333, 0.5, 0.122], ["C", 0.0, 0.8333, 0.122], ["C", 0.0, 0.3333, 0.122], ["Si", 0.1667, 0.6667, 0.1626], ["Si", 0.3333, 0.0, 0.1626], ["Si", 0.1667, 0.1667, 0.1626], ["Si", 0.3333, 0.5, 0.1626], ["Si", 0.5, 0.8333, 0.1626], ["Si", 0.5, 0.3333, 0.1626], ["Si", 0.6667, 0.6667, 0.1626], ["Si", 0.8333, 0.0, 0.1626], ["Si", 0.6667, 0.1667, 0.1626], ["Si", 0.8333, 0.5, 0.1626], ["Si", 0.0, 0.8333, 0.1626], ["Si", 0.0, 0.3333, 0.1626], ["C", 1.0, 0.5, 0.176], ["C", 0.1667, 0.8333, 0.176], ["C", 0.0, 0.0, 0.176], ["C", 0.1667, 0.3333, 0.176], ["C", 0.3333, 0.6667, 0.176], ["C", 0.3333, 0.1667, 0.176], ["C", 0.5, 0.5, 0.176], ["C", 0.6667, 0.8333, 0.176], ["C", 0.5, 1.0, 0.176], ["C", 0.6667, 0.3333, 0.176], ["C", 0.8333, 0.6667, 0.176], ["C", 0.8333, 0.1667, 0.176], ["Si", 1.0, 0.5, 0.2168], ["Si", 0.1667, 0.8333, 0.2168], ["Si", 0.0, 0.0, 0.2168], ["Si", 0.1667, 0.3333, 0.2168], ["Si", 0.3333, 0.6667, 0.2168], ["Si", 0.3333, 0.1667, 0.2168], ["Si", 0.5, 0.5, 0.2168], ["Si", 0.6667, 0.8333, 0.2168], ["Si", 0.5, 1.0, 0.2168], ["Si", 0.6667, 0.3333, 0.2168], ["Si", 0.8333, 0.6667, 0.2168], ["Si", 0.8333, 0.1667, 0.2168], ["C", 0.1667, 0.6667, 0.2303], ["C", 0.3333, 0.0, 0.2303], ["C", 0.1667, 0.1667, 0.2303], ["C", 0.3333, 0.5, 0.2303], ["C", 0.5, 0.8333, 0.2303], ["C", 0.5, 0.3333, 0.2303], ["C", 0.6667, 0.6667, 0.2303], ["C", 0.8333, 0.0, 0.2303], ["C", 0.6667, 0.1667, 0.2303], ["C", 0.8333, 0.5, 0.2303], ["C", 0.0, 0.8333, 0.2303], ["C", 0.0, 0.3333, 0.2303], ["H", 0.1667, 0.6667, 0.2534], ["H", 0.3333, 0.0, 0.2534], ["H", 0.1667, 0.1667, 0.2534], ["H", 0.3333, 0.5, 0.2534], ["H", 0.5, 0.8333, 0.2534], ["H", 0.5, 0.3333, 0.2534], ["H", 0.6667, 0.6667, 0.2534], ["H", 0.8333, 0.0, 0.2534], ["H", 0.6667, 0.1667, 0.2534], ["H", 0.8333, 0.5, 0.2534], ["H", 0.0, 0.8333, 0.2534], ["H", 0.0, 0.3333, 0.2534], ["Al", 0.6481, 0.6745, 0.6491], ["O", 0.0961, 0.9308, 0.9164], ["Al", 0.4536, 0.8734, 0.9356], ["O", 0.1891, 0.2948, 0.8599], ["Al", 0.6954, 0.0556, 0.6999], ["O", 0.5943, 0.2702, 0.8263], ["O", 0.319, 0.5165, 0.7038], ["Al", 0.689, 0.1803, 0.8298], ["O", 0.5022, 0.0158, 0.9653], ["O", 0.6013, 0.9815, 0.7711], ["O", 0.6488, 0.8265, 0.6246], ["O", 0.6499, 0.5237, 0.8056], ["Si", 0.1384, 0.816, 0.9287], ["Al", 0.2117, 0.4291, 0.8874], ["Si", 0.959, 0.8113, 0.7474], ["Si", 0.0679, 0.1312, 0.8491], ["Al", 0.6223, 0.7501, 0.8964], ["O", 0.2278, 0.7478, 0.8144], ["Al", 0.1587, 0.6015, 0.8375], ["O", 0.9141, 0.1506, 0.9194], ["O", 0.6035, 0.5855, 0.9034], ["O", 0.1185, 0.4309, 0.8176], ["Si", 0.7042, 0.1557, 0.7635], ["O", 0.0424, 0.0164, 0.6249], ["O", 0.6641, 0.8549, 0.9652], ["O", 0.3328, 0.0541, 0.7972], ["O", 0.5788, 0.997, 0.6697], ["Si", 0.928, 0.6202, 0.8812], ["O", 0.3321, 0.1921, 0.9628], ["O", 0.1744, 0.1899, 0.6719], ["O", 0.8222, 0.6234, 0.9629], ["O", 0.415, 0.6239, 0.8111], ["Al", 0.1632, 0.6774, 0.6472], ["O", 0.6456, 0.8281, 0.862], ["Al", 0.2909, 0.4475, 0.8313], ["O", 0.9544, 0.7078, 0.7206], ["O", 0.294, 0.8442, 0.9189], ["O", 0.8203, 0.1666, 0.9674], ["Al", 0.5708, 0.8032, 0.8256], ["O", 0.3127, 0.4246, 0.9181], ["Al", 0.013, 0.8374, 0.6418], ["O", 0.0396, 0.5275, 0.6254], ["O", 0.0939, 0.1936, 0.7843], ["Al", 0.8596, 0.4954, 0.9446], ["O", 0.0555, 0.3639, 0.67], ["O", 0.2565, 0.4509, 0.7651], ["O", 0.3351, 0.7005, 0.6232], ["O", 0.0506, 0.4089, 0.8964], ["O", 0.1456, 0.0663, 0.8308], ["O", 0.0871, 0.8502, 0.7697], ["Si", 0.9133, 0.7209, 0.6882], ["Al", 0.6357, 0.1493, 0.6457], ["O", 0.4757, 0.495, 0.9626], ["Al", 0.4008, 0.3329, 0.9378], ["O", 0.7894, 0.3255, 0.9235], ["O", 0.7631, 0.2439, 0.6752], ["O", 0.6476, 0.2953, 0.6259], ["Al", 0.4176, 0.1273, 0.7633], ["Al", 0.9454, 0.8961, 0.8969], ["O", 0.7028, 0.7967, 0.8054], ["O", 0.1692, 0.3072, 0.6234], ["O", 0.6309, 0.9941, 0.8287], ["O", 0.021, 0.5917, 0.8583], ["Al", 0.1969, 0.2775, 0.7527], ["Al", 0.7729, 0.983, 0.9386], ["Si", 0.5422, 0.388, 0.8253], ["O", 0.9641, 0.9501, 0.7321], ["O", 0.9895, 0.4859, 0.9659], ["Al", 0.227, 0.866, 0.79], ["O", 0.5264, 0.4325, 0.8579], ["Al", 0.003, 0.2147, 0.9517], ["O", 0.7499, 0.6542, 0.6776], ["Al", 0.4871, 0.8343, 0.6468], ["Al", 0.2386, 0.1562, 0.7992], ["O", 0.8371, 0.1782, 0.6288], ["Al", 0.7797, 0.0209, 0.8551], ["Si", 0.6816, 0.6637, 0.7858], ["O", 0.9499, 0.0299, 0.8732], ["O", 0.5337, 0.5259, 0.6261], ["Si", 0.3916, 0.5973, 0.7748], ["O", 0.8132, 0.7071, 0.7648], ["O", 0.5104, 0.9961, 0.6226], ["O", 0.3214, 0.1698, 0.6246], ["O", 0.4773, 0.734, 0.9173], ["O", 0.9944, 0.6466, 0.9164], ["O", 0.909, 0.7556, 0.874], ["O", 0.1422, 0.8175, 0.9636], ["Al", 0.4091, 0.6968, 0.6952], ["O", 0.5429, 0.615, 0.7641], ["O", 0.3148, 0.2118, 0.7599], ["Si", 0.184, 0.1766, 0.6377], ["O", 0.9743, 0.0408, 0.9641], ["O", 0.1615, 0.3462, 0.9664], ["O", 0.3664, 0.725, 0.7627], ["O", 0.767, 0.1519, 0.7323], ["O", 0.0136, 0.6922, 0.6652], ["O", 0.9356, 0.1339, 0.8304], ["Si", 0.8999, 0.2325, 0.6636], ["Al", 0.187, 0.3565, 0.691], ["O", 0.8428, 0.7234, 0.624], ["O", 0.5077, 0.3162, 0.9114], ["O", 0.1609, 0.8312, 0.6239], ["O", 0.3491, 0.6835, 0.9643], ["O", 0.1108, 0.23, 0.7196], ["O", 0.7857, 0.8653, 0.914], ["O", 0.3079, 0.7494, 0.6726], ["O", 0.7653, 0.4775, 0.8836], ["O", 0.3627, 0.9516, 0.7493], ["O", 0.2878, 0.5655, 0.8596], ["Al", 0.8761, 0.2722, 0.8982], ["O", 0.6696, 0.3254, 0.9665], ["Si", 0.6017, 0.4487, 0.8895], ["Al", 0.6672, 0.1773, 0.9466], ["Al", 0.011, 0.053, 0.7002], ["O", 0.871, 0.0845, 0.683], ["O", 0.6334, 0.0214, 0.9238], ["O", 0.7785, 0.1873, 0.865], ["Si", 0.4688, 0.8831, 0.7493], ["Al", 0.9935, 0.2611, 0.8021], ["O", 0.8144, 0.2286, 0.7925], ["Al", 0.3997, 0.5836, 0.9409], ["O", 0.5372, 0.7239, 0.6692], ["O", 0.9922, 0.9001, 0.6773], ["O", 0.6035, 0.2283, 0.7622], ["O", 0.5279, 0.8648, 0.7181], ["O", 0.3709, 0.3393, 0.8145]]}, "structure_after_r2scan": {"lattice_angstrom": [[9.228, 5.328, 0.0], [-9.228, 5.328, 0.0], [0.0, 0.0, 46.46]], "sites_fractional": [["Si", 0.0089, 0.5056, 0.5916], ["Si", 0.1714, 0.8338, 0.5883], ["Si", 0.008, 0.0025, 0.5881], ["Si", 0.1711, 0.3337, 0.5889], ["Si", 0.336, 0.6716, 0.5887], ["Si", 0.3389, 0.1695, 0.5889], ["Si", 0.5089, 0.5044, 0.5916], ["Si", 0.6661, 0.8322, 0.5897], ["Si", 0.5045, 0.9993, 0.5879], ["Si", 0.6663, 0.3282, 0.5924], ["Si", 0.8344, 0.6735, 0.5899], ["Si", 0.839, 0.17, 0.5918], ["C", 0.1695, 0.6686, 0.575], ["C", 0.3375, 0.0021, 0.5762], ["C", 0.1712, 0.1681, 0.5749], ["C", 0.338, 0.5024, 0.5777], ["C", 0.5034, 0.8341, 0.5748], ["C", 0.5046, 0.3356, 0.5772], ["C", 0.6694, 0.6692, 0.5755], ["C", 0.838, 0.0022, 0.5784], ["C", 0.6732, 0.1676, 0.5765], ["C", 0.8353, 0.5017, 0.5795], ["C", 0.0046, 0.8354, 0.5757], ["C", 0.0031, 0.3349, 0.5776], ["Si", 0.1668, 0.6667, 0.5352], ["Si", 0.3339, 0.0003, 0.5354], ["Si", 0.1674, 0.1668, 0.5349], ["Si", 0.3345, 0.5004, 0.5362], ["Si", 0.5005, 0.833, 0.5351], ["Si", 0.5012, 0.3341, 0.5362], ["Si", 0.6666, 0.6666, 0.5356], ["Si", 0.8339, 0.0006, 0.5362], ["Si", 0.6686, 0.1672, 0.5359], ["Si", 0.8332, 0.4999, 0.537], ["Si", 0.0005, 0.8334, 0.5352], ["Si", 0.9998, 0.3334, 0.5362], ["C", 0.1667, 0.5, 0.5222], ["C", 0.3333, 0.8333, 0.5222], ["C", 0.1667, 1.0, 0.5222], ["C", 0.3333, 0.3333, 0.5222], ["C", 0.5, 0.6667, 0.5222], ["C", 0.5, 0.1667, 0.5222], ["C", 0.6667, 0.5, 0.5222], ["C", 0.8333, 0.8333, 0.5222], ["C", 0.6667, 1.0, 0.5222], ["C", 0.8333, 0.3333, 0.5222], ["C", 0.0, 0.6667, 0.5222], ["C", 0.0, 0.1667, 0.5222], ["Si", 0.1667, 0.5, 0.4815], ["Si", 0.3333, 0.8333, 0.4815], ["Si", 0.1667, 1.0, 0.4815], ["Si", 0.3333, 0.3333, 0.4815], ["Si", 0.5, 0.6667, 0.4815], ["Si", 0.5, 0.1667, 0.4815], ["Si", 0.6667, 0.5, 0.4815], ["Si", 0.8333, 0.8333, 0.4815], ["Si", 0.6667, 1.0, 0.4815], ["Si", 0.8333, 0.3333, 0.4815], ["Si", 0.0, 0.6667, 0.4815], ["Si", 0.0, 0.1667, 0.4815], ["C", 0.1667, 0.6667, 0.4679], ["C", 0.3333, 0.0, 0.4679], ["C", 0.1667, 0.1667, 0.4679], ["C", 0.3333, 0.5, 0.4679], ["C", 0.5, 0.8333, 0.4679], ["C", 0.5, 0.3333, 0.4679], ["C", 0.6667, 0.6667, 0.4679], ["C", 0.8333, 0.0, 0.4679], ["C", 0.6667, 0.1667, 0.4679], ["C", 0.8333, 0.5, 0.4679], ["C", 0.0, 0.8333, 0.4679], ["C", 0.0, 0.3333, 0.4679], ["Si", 0.1667, 0.6667, 0.4272], ["Si", 0.3333, 0.0, 0.4272], ["Si", 0.1667, 0.1667, 0.4272], ["Si", 0.3333, 0.5, 0.4272], ["Si", 0.5, 0.8333, 0.4272], ["Si", 0.5, 0.3333, 0.4272], ["Si", 0.6667, 0.6667, 0.4272], ["Si", 0.8333, 0.0, 0.4272], ["Si", 0.6667, 0.1667, 0.4272], ["Si", 0.8333, 0.5, 0.4272], ["Si", 0.0, 0.8333, 0.4272], ["Si", 0.0, 0.3333, 0.4272], ["C", 1.0, 0.5, 0.4138], ["C", 0.1667, 0.8333, 0.4138], ["C", 0.0, 0.0, 0.4138], ["C", 0.1667, 0.3333, 0.4138], ["C", 0.3333, 0.6667, 0.4138], ["C", 0.3333, 0.1667, 0.4138], ["C", 0.5, 0.5, 0.4138], ["C", 0.6667, 0.8333, 0.4138], ["C", 0.5, 1.0, 0.4138], ["C", 0.6667, 0.3333, 0.4138], ["C", 0.8333, 0.6667, 0.4138], ["C", 0.8333, 0.1667, 0.4138], ["Si", 1.0, 0.5, 0.3731], ["Si", 0.1667, 0.8333, 0.3731], ["Si", 0.0, 0.0, 0.3731], ["Si", 0.1667, 0.3333, 0.3731], ["Si", 0.3333, 0.6667, 0.3731], ["Si", 0.3333, 0.1667, 0.3731], ["Si", 0.5, 0.5, 0.3731], ["Si", 0.6667, 0.8333, 0.3731], ["Si", 0.5, 1.0, 0.3731], ["Si", 0.6667, 0.3333, 0.3731], ["Si", 0.8333, 0.6667, 0.3731], ["Si", 0.8333, 0.1667, 0.3731], ["C", 0.1667, 0.6667, 0.3595], ["C", 0.3333, 0.0, 0.3595], ["C", 0.1667, 0.1667, 0.3595], ["C", 0.3333, 0.5, 0.3595], ["C", 0.5, 0.8333, 0.3595], ["C", 0.5, 0.3333, 0.3595], ["C", 0.6667, 0.6667, 0.3595], ["C", 0.8333, 0.0, 0.3595], ["C", 0.6667, 0.1667, 0.3595], ["C", 0.8333, 0.5, 0.3595], ["C", 0.0, 0.8333, 0.3595], ["C", 0.0, 0.3333, 0.3595], ["H", 0.1667, 0.6667, 0.3365], ["H", 0.3333, 0.0, 0.3365], ["H", 0.1667, 0.1667, 0.3365], ["H", 0.3333, 0.5, 0.3365], ["H", 0.5, 0.8333, 0.3365], ["H", 0.5, 0.3333, 0.3365], ["H", 0.6667, 0.6667, 0.3365], ["H", 0.8333, 0.0, 0.3365], ["H", 0.6667, 0.1667, 0.3365], ["H", 0.8333, 0.5, 0.3365], ["H", 0.0, 0.8333, 0.3365], ["H", 0.0, 0.3333, 0.3365], ["Si", 0.9963, 0.495, 0.0007], ["Si", 0.1579, 0.8274, 0.9985], ["Si", 0.9919, 0.002, 0.999], ["Si", 0.1645, 0.3346, 0.0016], ["Si", 0.3315, 0.6677, 0.0006], ["Si", 0.3293, 0.1672, 0.998], ["Si", 0.4952, 0.4967, 0.9992], ["Si", 0.663, 0.8337, 0.0003], ["Si", 0.4942, 0.9982, 0.0009], ["Si", 0.665, 0.3308, 0.0014], ["Si", 0.8274, 0.6548, 0.9969], ["Si", 0.8267, 0.1633, 0.0036], ["C", 0.1636, 0.6649, 0.0132], ["C", 0.326, 0.9976, 0.0119], ["C", 0.1634, 0.1652, 0.0129], ["C", 0.3319, 0.5006, 0.0135], ["C", 0.4962, 0.8328, 0.0141], ["C", 0.497, 0.3321, 0.0128], ["C", 0.6635, 0.6637, 0.0114], ["C", 0.8283, 0.9973, 0.015], ["C", 0.6603, 0.1633, 0.0149], ["C", 0.8308, 0.4967, 0.0144], ["C", 0.9922, 0.831, 0.0108], ["C", 0.9967, 0.33, 0.0149], ["Si", 0.1662, 0.6666, 0.0539], ["Si", 0.3314, 0.9994, 0.0534], ["Si", 0.166, 0.1657, 0.0538], ["Si", 0.3334, 0.5002, 0.0543], ["Si", 0.4993, 0.8333, 0.0544], ["Si", 0.4994, 0.3333, 0.0538], ["Si", 0.6664, 0.6657, 0.0532], ["Si", 0.8327, 0.9991, 0.0548], ["Si", 0.6654, 0.166, 0.0549], ["Si", 0.8329, 0.4998, 0.0543], ["Si", 0.998, 0.8327, 0.0529], ["Si", 0.9995, 0.3328, 0.0549], ["C", 0.1667, 0.5, 0.0676], ["C", 0.3333, 0.8333, 0.0676], ["C", 0.1667, 1.0, 0.0676], ["C", 0.3333, 0.3333, 0.0676], ["C", 0.5, 0.6667, 0.0676], ["C", 0.5, 0.1667, 0.0676], ["C", 0.6667, 0.5, 0.0676], ["C", 0.8333, 0.8333, 0.0676], ["C", 0.6667, 1.0, 0.0676], ["C", 0.8333, 0.3333, 0.0676], ["C", 0.0, 0.6667, 0.0676], ["C", 0.0, 0.1667, 0.0676], ["Si", 0.1667, 0.5, 0.1084], ["Si", 0.3333, 0.8333, 0.1084], ["Si", 0.1667, 1.0, 0.1084], ["Si", 0.3333, 0.3333, 0.1084], ["Si", 0.5, 0.6667, 0.1084], ["Si", 0.5, 0.1667, 0.1084], ["Si", 0.6667, 0.5, 0.1084], ["Si", 0.8333, 0.8333, 0.1084], ["Si", 0.6667, 1.0, 0.1084], ["Si", 0.8333, 0.3333, 0.1084], ["Si", 0.0, 0.6667, 0.1084], ["Si", 0.0, 0.1667, 0.1084], ["C", 0.1667, 0.6667, 0.122], ["C", 0.3333, 0.0, 0.122], ["C", 0.1667, 0.1667, 0.122], ["C", 0.3333, 0.5, 0.122], ["C", 0.5, 0.8333, 0.122], ["C", 0.5, 0.3333, 0.122], ["C", 0.6667, 0.6667, 0.122], ["C", 0.8333, 0.0, 0.122], ["C", 0.6667, 0.1667, 0.122], ["C", 0.8333, 0.5, 0.122], ["C", 0.0, 0.8333, 0.122], ["C", 0.0, 0.3333, 0.122], ["Si", 0.1667, 0.6667, 0.1626], ["Si", 0.3333, 0.0, 0.1626], ["Si", 0.1667, 0.1667, 0.1626], ["Si", 0.3333, 0.5, 0.1626], ["Si", 0.5, 0.8333, 0.1626], ["Si", 0.5, 0.3333, 0.1626], ["Si", 0.6667, 0.6667, 0.1626], ["Si", 0.8333, 0.0, 0.1626], ["Si", 0.6667, 0.1667, 0.1626], ["Si", 0.8333, 0.5, 0.1626], ["Si", 0.0, 0.8333, 0.1626], ["Si", 0.0, 0.3333, 0.1626], ["C", 1.0, 0.5, 0.176], ["C", 0.1667, 0.8333, 0.176], ["C", 0.0, 0.0, 0.176], ["C", 0.1667, 0.3333, 0.176], ["C", 0.3333, 0.6667, 0.176], ["C", 0.3333, 0.1667, 0.176], ["C", 0.5, 0.5, 0.176], ["C", 0.6667, 0.8333, 0.176], ["C", 0.5, 1.0, 0.176], ["C", 0.6667, 0.3333, 0.176], ["C", 0.8333, 0.6667, 0.176], ["C", 0.8333, 0.1667, 0.176], ["Si", 1.0, 0.5, 0.2168], ["Si", 0.1667, 0.8333, 0.2168], ["Si", 0.0, 0.0, 0.2168], ["Si", 0.1667, 0.3333, 0.2168], ["Si", 0.3333, 0.6667, 0.2168], ["Si", 0.3333, 0.1667, 0.2168], ["Si", 0.5, 0.5, 0.2168], ["Si", 0.6667, 0.8333, 0.2168], ["Si", 0.5, 1.0, 0.2168], ["Si", 0.6667, 0.3333, 0.2168], ["Si", 0.8333, 0.6667, 0.2168], ["Si", 0.8333, 0.1667, 0.2168], ["C", 0.1667, 0.6667, 0.2303], ["C", 0.3333, 0.0, 0.2303], ["C", 0.1667, 0.1667, 0.2303], ["C", 0.3333, 0.5, 0.2303], ["C", 0.5, 0.8333, 0.2303], ["C", 0.5, 0.3333, 0.2303], ["C", 0.6667, 0.6667, 0.2303], ["C", 0.8333, 0.0, 0.2303], ["C", 0.6667, 0.1667, 0.2303], ["C", 0.8333, 0.5, 0.2303], ["C", 0.0, 0.8333, 0.2303], ["C", 0.0, 0.3333, 0.2303], ["H", 0.1667, 0.6667, 0.2534], ["H", 0.3333, 0.0, 0.2534], ["H", 0.1667, 0.1667, 0.2534], ["H", 0.3333, 0.5, 0.2534], ["H", 0.5, 0.8333, 0.2534], ["H", 0.5, 0.3333, 0.2534], ["H", 0.6667, 0.6667, 0.2534], ["H", 0.8333, 0.0, 0.2534], ["H", 0.6667, 0.1667, 0.2534], ["H", 0.8333, 0.5, 0.2534], ["H", 0.0, 0.8333, 0.2534], ["H", 0.0, 0.3333, 0.2534], ["Al", 0.6508, 0.6675, 0.6486], ["O", 0.0992, 0.9117, 0.9161], ["Al", 0.4576, 0.8541, 0.937], ["O", 0.1892, 0.2658, 0.8603], ["Al", 0.691, 0.0377, 0.7], ["O", 0.5878, 0.2319, 0.8274], ["O", 0.3178, 0.4998, 0.704], ["Al", 0.6847, 0.1451, 0.8306], ["O", 0.5041, 0.0076, 0.9653], ["O", 0.6083, 0.9524, 0.7711], ["O", 0.6469, 0.8214, 0.6247], ["O", 0.6533, 0.4856, 0.8061], ["Si", 0.1409, 0.7974, 0.929], ["Al", 0.2108, 0.403, 0.8868], ["Si", 0.9578, 0.7913, 0.7476], ["Si", 0.0661, 0.102, 0.8499], ["Al", 0.6218, 0.7235, 0.8985], ["O", 0.221, 0.7105, 0.8114], ["Al", 0.1582, 0.5723, 0.8365], ["O", 0.9131, 0.1328, 0.9195], ["O", 0.6135, 0.5624, 0.9033], ["O", 0.1171, 0.3991, 0.8177], ["Si", 0.7053, 0.1275, 0.7639], ["O", 0.0429, 0.0118, 0.6252], ["O", 0.6621, 0.8488, 0.9658], ["O", 0.3311, 0.0222, 0.7986], ["O", 0.5761, 0.986, 0.6698], ["Si", 0.9326, 0.599, 0.8812], ["O", 0.3338, 0.1844, 0.9631], ["O", 0.1763, 0.1814, 0.6719], ["O", 0.8201, 0.6142, 0.9628], ["O", 0.4189, 0.5927, 0.8112], ["Al", 0.1646, 0.6716, 0.6468], ["O", 0.6459, 0.8, 0.8638], ["Al", 0.2909, 0.4168, 0.8308], ["O", 0.9534, 0.6905, 0.7203], ["O", 0.2971, 0.8243, 0.92], ["O", 0.8233, 0.1624, 0.9675], ["Al", 0.5745, 0.7691, 0.8271], ["O", 0.3126, 0.4036, 0.9178], ["Al", 0.0123, 0.8316, 0.642], ["O", 0.0416, 0.5209, 0.6254], ["O", 0.0913, 0.1617, 0.7848], ["Al", 0.8518, 0.478, 0.9456], ["O", 0.051, 0.348, 0.6718], ["O", 0.2648, 0.4181, 0.7662], ["O", 0.3352, 0.6985, 0.6233], ["O", 0.0506, 0.3853, 0.8958], ["O", 0.1394, 0.0334, 0.8315], ["O", 0.0939, 0.8411, 0.7684], ["Si", 0.9122, 0.7083, 0.6881], ["Al", 0.6359, 0.1424, 0.6459], ["O", 0.4719, 0.4835, 0.9627], ["Al", 0.409, 0.3222, 0.9377], ["O", 0.7916, 0.3092, 0.9236], ["O", 0.7605, 0.2308, 0.6763], ["O", 0.6483, 0.2901, 0.6264], ["Al", 0.4146, 0.0943, 0.7648], ["Al", 0.9435, 0.8691, 0.8977], ["O", 0.7055, 0.7579, 0.8078], ["O", 0.1679, 0.3023, 0.6238], ["O", 0.632, 0.9604, 0.8291], ["O", 0.0301, 0.5752, 0.8585], ["Al", 0.1958, 0.2447, 0.7535], ["Al", 0.777, 0.9675, 0.9389], ["Si", 0.5399, 0.3528, 0.8258], ["O", 0.9497, 0.9248, 0.7327], ["O", 0.9892, 0.4808, 0.9663], ["Al", 0.2285, 0.8367, 0.7881], ["O", 0.5269, 0.4029, 0.8581], ["Al", 0.0033, 0.2054, 0.9513], ["O", 0.7486, 0.6446, 0.6777], ["Al", 0.4897, 0.8264, 0.6464], ["Al", 0.2329, 0.1193, 0.7999], ["O", 0.8342, 0.1708, 0.6293], ["Al", 0.7794, 0.9919, 0.8564], ["Si", 0.6877, 0.6291, 0.7873], ["O", 0.9485, 0.0036, 0.8743], ["O", 0.5358, 0.52, 0.6258], ["Si", 0.4009, 0.5653, 0.7749], ["O", 0.8235, 0.679, 0.7671], ["O", 0.5109, 0.9917, 0.6228], ["O", 0.3227, 0.1681, 0.6246], ["O", 0.4755, 0.7082, 0.9187], ["O", 0.996, 0.6283, 0.9165], ["O", 0.9083, 0.7314, 0.8741], ["O", 0.1423, 0.8067, 0.9639], ["Al", 0.4047, 0.6786, 0.6943], ["O", 0.5518, 0.5802, 0.7651], ["O", 0.3092, 0.1742, 0.7603], ["Si", 0.1845, 0.1723, 0.6377], ["O", 0.973, 0.032, 0.9643], ["O", 0.1602, 0.3432, 0.966], ["O", 0.3796, 0.692, 0.7615], ["O", 0.7685, 0.1302, 0.7325], ["O", 0.0126, 0.6835, 0.6647], ["O", 0.9345, 0.1059, 0.8313], ["Si", 0.8961, 0.2189, 0.6642], ["Al", 0.1839, 0.3384, 0.692], ["O", 0.8407, 0.7203, 0.6243], ["O", 0.5129, 0.2953, 0.9119], ["O", 0.1599, 0.8262, 0.6241], ["O", 0.3493, 0.6757, 0.9649], ["O", 0.1093, 0.2076, 0.7203], ["O", 0.7865, 0.8428, 0.9155], ["O", 0.3041, 0.7354, 0.6731], ["O", 0.7706, 0.4527, 0.8824], ["O", 0.36, 0.9129, 0.7529], ["O", 0.2879, 0.5367, 0.8588], ["Al", 0.874, 0.2524, 0.8979], ["O", 0.6743, 0.3192, 0.9661], ["Si", 0.6074, 0.4243, 0.8892], ["Al", 0.6671, 0.1625, 0.9465], ["Al", 0.002, 0.0334, 0.7014], ["O", 0.8671, 0.0683, 0.683], ["O", 0.6345, 0.0032, 0.9243], ["O", 0.775, 0.158, 0.8655], ["Si", 0.4742, 0.8534, 0.7499], ["Al", 0.9912, 0.2294, 0.8025], ["O", 0.813, 0.1989, 0.7931], ["Al", 0.3796, 0.5581, 0.942], ["O", 0.5356, 0.7119, 0.6687], ["O", 0.9921, 0.8896, 0.6779], ["O", 0.5994, 0.1939, 0.7631], ["O", 0.5288, 0.8488, 0.7175], ["O", 0.3694, 0.3052, 0.815]]}, "definitions": "The barrier for holes is the channel's valence edge less the insulator's, and that for electrons is the insulator's conduction edge less the channel's. By our own rule, the glass's valence edge passes over one filled level for every 20 anions, which in oxides usually puts it 0.2 to 0.7 eV under the highest, and with nitrogen can put it further. Its conduction edge passes over up to as many empty levels that are spread over fewer than ten atoms.", "notes_on_the_results": {"known_limit": "Against 12 measured cases on GaN and SiC, ten of this method's conduction edges were within about 0.8 eV, as often high as low. MgO's was about 3 eV too low, and that of an oxide of Al and Ti 1.5 eV too high. So a change in the barrier for electrons between insulators was no better than predicting none. "}, "run_times": ["r²SCAN and HSE06 on the channel's crystal (8 atoms): 8 s on 16 vCPUs (Intel Xeon).", "melt, quench and vibrations of the glass with PET-MAD, 6 runs (122 atoms): 1,939 to 2,261 s each on 4 vCPUs (AMD EPYC, Intel Xeon).", "r²SCAN relaxation of the glass in the DFT code, 6 runs (122 atoms): 97 to 336 s each on 16 vCPUs (AMD EPYC, Intel Xeon).", "levels of the glass in the DFT code, once with HSE06 and twice with dielectric-dependent PBE0, 6 runs (122 atoms): 254 to 381 s each on 16 vCPUs (Intel Xeon).", "melt and quench of the insulator on the channel with PET-MAD, 10 runs (294 atoms): 681 to 2,397 s each on 16 vCPUs (AMD EPYC, Intel Xeon).", "r²SCAN relaxation of the stack in the DFT code, 10 runs (390 atoms): 151 to 297 s each on 16 vCPUs (AMD EPYC, Intel Xeon)."]}